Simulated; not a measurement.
{"formula": "KZnB3O6", "space_group": "P-1", "property": "lattice thermal conductivity", "of": {"temperature_K": 600}, "method": {"name": "the phonons' Boltzmann equation with three-phonon, four-phonon and isotope scattering, and wave-like tunnelling between branches, on forces from r²SCAN", "program": "The DFT code, phono3py 4.13 and FourPhonon 1.3, with our own scripts for the force constants", "known_error": "In our tests near 300 K, some in PBEsol, crystals that were too anharmonic for this method or had imaginary modes came out at 0.3 to 4 times the measured value."}, "notes": ["An element's sites are numbered in the order in which the structure lists them.", "Wavevectors q are in the reciprocal axes of the conventional cell.", "The remaining notes are on the crystal's structure and ground state.", "The gap in r²SCAN is typically 20 to 30% too narrow, by our tests."], "caution": "Some of these results are doubtful; see the notes after them.", "values": {"conductivity_W_per_m_K": null}, "structure": {"cell": {"a": 6.737, "b": 6.927, "c": 7.058, "alpha": 63.16, "beta": 72.05, "gamma": 68.97}, "sites": [["K", "2i", 0.2413, 0.2049, 0.4212], ["Zn", "2i", 0.1733, 0.8522, 0.1284], ["B", "2i", 0.2033, 0.3165, 0.8331], ["B", "2i", 0.2555, 0.6805, 0.5662], ["B", "2i", 0.4039, 0.5055, 0.9057], ["O", "2i", 0.1292, 0.1389, 0.8815], ["O", "2i", 0.1761, 0.4931, 0.6342], ["O", "2i", 0.2198, 0.8513, 0.3798], ["O", "2i", 0.3032, 0.3276, 0.9675], ["O", "2i", 0.3585, 0.5832, 0.0841], ["O", "2i", 0.3617, 0.6862, 0.7013]], "relaxed_in": "r²SCAN", "starting_structure": "a measured one from the Crystallography Open Database"}, "ground_state": {"method": "r²SCAN", "program": "dft", "energy_above_hull_meV_per_atom": 6, "magnetic_order": "none"}, "notes_on_the_results": {"notes": ["The conductivity isn't settled, since the calculation gives its phonons a mean width of 9.9% of their frequencies, which is too wide for the method, whose limit is 8%. That width may be the method's error, since the crystal has stiff bonds, with phonons up to 1520 cm⁻¹, and where such bonds swing, as in a molecular ion, this method can overstate four-phonon scattering. Without four-phonon scattering, whose calculated rates are unsure once they are so high, the mean width would be 3.9%. The fitted force constants give no imaginary phonon.", "The solution itself came to 1.31 W/(m K), as a mean over directions. That and the figures below may be far off, and count as no values. In our tests, crystals that were too anharmonic mostly came out at 0.4 to 0.9 times their measured conductivities, but CuI at 4 times. The force constants were fitted to the forces in 142 randomly displaced supercells, with Born charges found by perturbation theory with r²SCAN.", "By direction, the solution came to 1.39 W/(m K) along a, 1.45 along b and 1.55 along c, and its principal values are 0.58, 1.45 and 1.89. The lowest lies 31° from the normal to b and c.", "The heat capacity is 2.77 MJ/(m³ K). In displacements as large as classical thermal motion's, the cubic forces are 19% of the harmonic ones. The strongest bonds set that figure, which says little of a loosely held atom. Over all the modes, most of which carry little heat, the phonons' widths are on average 9.9% of their frequencies, and would be 3.9% without four-phonon scattering. Four-phonon collisions make 41% of the scattering of those that carry the heat.", "Half of the heat is carried by phonons below 51 cm⁻¹, and nine tenths below 227, in a spectrum that reaches 1520 and whose widest gap runs from 766 to 848. Half is carried by free paths of over 7.9 nm, in modes that hold 0.34% of the heat capacity. Half is carried by phonons that are faster than 3.3 km/s, and half by those that live longer than 2.3 ps. These medians follow whichever modes still carry the heat, so more scattering can raise them. Those figures are of the mean over directions. In the worst one, half of the heat is carried by modes that hold 0.32% of the heat capacity, and the carriers' velocities have a median component that way of 1.8 km/s, and their lifetimes a median of 1.8 ps. In the best, those are 0.19%, 2.7 km/s and 2.4 ps.", "By frequency, in steps of 100 cm⁻¹ from zero, the shares of the heat are 81, 8, 3, 0, 1 and 2%, with 5% above 600. By branch, counted from the lowest at each wavevector, the first 6 carry 16, 41, 20, 2, 2 and 1%, and the other 60 together 18%.", "These are the 8 modes with the largest shares of the heat on this mesh of 343 wavevectors, each with its number of equivalent wavevectors, its frequency, speed and lifetime, and their joint share: branch 2 at q = (0, 1/7, 0), ×2, 30 cm⁻¹, 4.1 km/s, 12 ps, 4.9%; branch 2 at q = (1/7, 0, 0), ×2, 25 cm⁻¹, 3.6 km/s, 14 ps, 4.3%; branch 2 at q = (0, 0, 1/7), ×2, 31 cm⁻¹, 4.5 km/s, 8.8 ps, 4.2%; branch 3 at q = (0, 0, 1/7), ×2, 51 cm⁻¹, 7.2 km/s, 3.0 ps, 3.7%; branch 3 at q = (1/7, 0, 0), ×2, 33 cm⁻¹, 6.4 km/s, 3.7 ps, 3.6%; branch 1 at q = (0, 1/7, 0), ×2, 21 cm⁻¹, 2.8 km/s, 16 ps, 2.9%; branch 3 at q = (0, 1/7, 1/7), ×2, 49 cm⁻¹, 6.5 km/s, 2.8 ps, 2.7%; branch 2 at q = (1/7, 1/7, 0), ×2, 36 cm⁻¹, 4.1 km/s, 6.4 ps, 2.4%. The modes nearest Γ also stand for the longer waves that the mesh misses, so their shares, and those of the lowest frequencies, depend on the mesh. The four-phonon rates are sampled at random, so the lifetime and share of a mode that is scattered mostly that way can be far off.", "It would be 51% higher without four-phonon scattering, 1% higher with one isotope of each element, and the same by relaxation times. Tunnelling between modes gives 48% of it, or 0.63 W/(m K), which is left out of the shares of the heat above. Our own correction for the longest sound waves, which phono3py's mesh samples poorly, gives 10% of the conductivity. In grains of 100 nm, whose walls scatter every phonon, it is 1.21 W/(m K), or 92% as much. That includes 0.63 W/(m K) of tunnelling, which was calculated again with the walls' scattering added to the modes' widths. Of the heat in those grains, tunnelling aside, half is carried below 54 cm⁻¹ and nine tenths below 257, and the lowest three branches carry 73%. With tunnelling, the conductivity within such a grain is 1.29 W/(m K) along a, 1.35 along b and 1.45 along c. Tunnelling isn't calculated again for the mean values without four-phonon scattering and with one isotope of each element, but is held at 0.63 W/(m K).", "By the fitted force constants, the lowest optical mode at Γ is 68 cm⁻¹, with 49% of its kinetic energy on O (25% on O4), 22% on Zn, 16% on K and 12% on B; and the lowest mode of the waves that double the cell, at q = (1/2, 1/2, 0), is 42 cm⁻¹, with 46% of its kinetic energy on O (22% on O3) and 42% on Zn. A mode can be low because its atoms are heavy, so these shares needn't show which atom is held most loosely.", "At 600 K its phonons are strongly damped. Heat then also shifts their frequencies, which is left out, and can change the value by a third or more. The widths and the four-phonon share may be too high, and the conductivity too low, since the crystal has stiff bonds, with phonons up to 1520 cm⁻¹, and where such bonds swing, as in a molecular ion, this method can overstate four-phonon scattering.", "A separate calculation of its harmonic spectrum, by frozen waves, found no imaginary mode at its own wavevectors."]}, "run_times": {"this_property": ["Drawing of randomly displaced supercells: 6 s on 4 vCPUs (AMD EPYC).", "r²SCAN single point, 108 runs: from 6 s (88 atoms, 4 k-points) to 17 s (110 atoms, 2×2×2 k-mesh) on 16 vCPUs (AMD EPYC), summing to 18 min.", "r²SCAN single point, 38 runs: from 12 s to 18 s (both of those: 66 atoms, 4 k-points) on 4 vCPUs (AMD EPYC), summing to 10 min.", "r²SCAN DFPT permittivity and Born charges with their ground state (22 atoms, 48 k-points, further k-points of its own for the field's response): 17 s on 16 vCPUs (AMD EPYC).", "phono3py and FourPhonon, phonon Boltzmann transport with three-phonon scattering and randomly sampled four-phonon processes, after a fit of force constants to given forces (22 atoms, 343 three-phonon q-points): 23 min on 16 vCPUs (AMD EPYC).", "Together these used 12 vCPU-hours."]}}